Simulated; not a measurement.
{"formula": "BaSr3Cu4", "space_group": "P3m1", "property": "orbital make-up of the electronic states", "method": {"name": "r²SCAN+rVV10, with Löwdin's projections of the states", "program": "our DFT code", "known_error": "In our tests on 61 crystals, our DFT code and VASP agreed within 0.05 eV on a centre and 1 point on a share nine times in ten, but another choice of orbitals often changes a share by 10 to 60% of itself, and typically moves a centre by 0.1 eV, or by 0.3 for an early metal's d and 0.7 for a metal's p."}, "notes": ["Our DFT code projects the states on free atoms' orbitals, made orthogonal by Löwdin's method, and our own script averages over energy, so counts and shares are approximate.", "A shell's centre is the mean energy of the middle 80% of its filled states, over all its element's atoms, and its marks are the means around their 10% and 90% points. Its count includes its share of the bonds, so a formally empty shell has one too.", "Energies are from the Fermi level, and states are counted down to −12 eV, or −17 for Ba 5p. A shell may have gaps between its marks, so its centre is a mean and needn't be a level. Weight in a distant band can pull a mark far out, and the centre too.", "Densities of states are of both spins, and are converged to about 5%, except beside narrow peaks and in dips. Those at the Fermi level are averaged over about 0.1 eV, so beside a steep edge they take in its tail.", "The rest of the states lies in shells that aren't named, such as most elements' outer s, or in no orbital, as between the atoms. Most metals' empty p shells aren't projected on, so their neighbours' counts and shares take in part of that weight.", "The empty d shells of Ba and Sr are projected on for the shares, and not for the counts.", "The d shells of Ba and Sr are wide enough to take in part of the neighbours' states, so their weight at the Fermi level can be too high.", "These states are calculated without spin–orbit coupling, which would split Ba 5p."], "structure": {"cell": {"a": 4.302, "c": 15.779}, "sites": [["Ba", "1a", 0, 0, 0], ["Sr", "1a", 0, 0, 0.2605], ["Sr", "1b", "1/3", "2/3", 0.4976], ["Sr", "1b", "1/3", "2/3", 0.7488], ["Cu", "1a", 0, 0, 0.6229], ["Cu", "1b", "1/3", "2/3", 0.136], ["Cu", "1c", "2/3", "1/3", 0.1358], ["Cu", "1c", "2/3", "1/3", 0.623]], "relaxed_in": "r²SCAN+rVV10", "starting_structure": "a calculated one from the Open Quantum Materials Database"}, "values": {"filled_shells": {"Ba 5p": {"electrons_per_atom": 6.0, "centre_eV": -14.26, "lower_mark_eV": -14.5, "upper_mark_eV": -14.1}, "Cu 3d": {"electrons_per_atom": 9.9, "centre_eV": -3.04, "lower_mark_eV": -3.7, "upper_mark_eV": -2.3}}, "states_at_the_fermi_level_per_eV_per_atom": 0.55, "mean_states_per_eV_per_atom_in_ranges_from_the_fermi_level": {"−1.5 to 0 eV": 0.47, "−0.3 to 0 eV": 0.45, "0 to 0.3 eV": 0.74, "0 to 1.5 eV": 1.0}, "shares_at_the_fermi_level_percent": {"Sr 4d": 39, "Ba 5d": 19, "Cu 3d": 5, "the rest": 37}, "states_at_the_fermi_level_per_eV_per_atom_of_its_element": {"Ba 5d": 0.83, "Sr 4d": 0.58, "Cu 3d": 0.058}}, "ground_state": {"method": "r²SCAN+rVV10", "program": "our DFT code", "energy_above_hull_meV_per_atom": 4, "magnetic_order": "none"}, "notes_on_the_results": {"notes": ["Within 1.5 eV of the Fermi level the density of states, per eV and atom and averaged over about 0.1 eV, is highest (1.53) at +1.45 eV. Within 1.5 eV of the Fermi level it is lowest (0.25) at −1.00 eV."]}, "run_times": {"this_property": ["Our DFT code, r²SCAN+rVV10 single point with density of states, 2 runs (8 atoms, 300 k-points, 1,620-point k-mesh for the density of states): 39 to 50 s each on 16 vCPUs (AMD EPYC).", "Of these, the runs added for the analysis of the shells (methods run: r²SCAN+rVV10) used 10 vCPU-minutes.", "Of these, the runs added for the analysis of the Fermi level (methods run: r²SCAN+rVV10) used 13 vCPU-minutes.", "A calculation may also rest on runs that weren't added for it."]}}